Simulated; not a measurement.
{"material": "amorphous HfAl₂O₅", "defect": "Cr in place of Al", "method": "These results are calculated by density functional theory, in the hybrid HSE06 unless a key names another functional. The film is modelled by 6 periodic cells, with no surface, which were chosen from 8 for a low energy and a wide gap. First the learned potential PET-MAD-S 1.6 quenched them from the melt at about 70 K/ps, with springs to keep hot anions from pairing. r²SCAN then aged each by keeping whichever of over 100 local disturbances lowered it, and r²SCAN+rVV10 relaxed it to zero stress. Plain r²SCAN then relaxed its atoms once more. Each site is a random Al atom of a cell. The film only relaxes about the defect, and isn't melted or annealed with it, so an impurity that was there during growth may be bonded otherwise. Our plane-wave PAW DFT code relaxed each charge at fixed volume and spin, first in r²SCAN (500 eV) from distorted starts and from the neighbouring charges' structures, and then in HSE06 (450 eV) from the best of those, and at some sites also from the bond that two holes make in the cell with nothing added, at the k-point (¼, ¼, ¼), with Γ too for the band edges. Spin–orbit coupling and zero-point motion are left out. Charged cells have Kumagai and Oba's correction, and vertical levels that of Gake et al., both in our own code, with the film's dielectric constants from perturbation theory in r²SCAN, at Γ in one to three of its cells. A carrier that is trapped away from the defect gets a point charge of its own, even in a neutral cell. Where such a neutral has one pair and no spin, the defect's point charge is shifted by the dipole of the ions' moves. With a distant carrier the correction is rough, and can be off by more than the error stated below.", "known_error": "In our tests, mostly on vacancies, H and main-group guests in oxides and nitrides, a site's thermodynamic level in HSE06 moved by 0.05 eV in VASP at the same structures (root mean square), by 0.2 in a cell four times as large, and by 0.2 with 60% more starts, which moved a mean of six sites by 0.1. Most hardly moved, and a few by 1 eV or more. Those starts moved HSE06's vertical levels by 0.4 eV, and formation energies in both HSE06 and r²SCAN by 0.2, apart from two sites in Si₃N₄. Where we compared them, HSE06's gaps of such cells lay from about 1.5 eV under measured ones (SiO₂ and AlN) to about 1 over (Nb₂O₅), so whether a level near an edge is in a real film's gap isn't settled.", "check_against_measurements": "In HSE06, eleven vertical levels in amorphous oxides were 0.9 eV from measured absorption, photoemission and detrapping energies (root mean square), which misses our bar of 0.6, though an absorption also has the attraction that these leave out. The error in a change was 1.2 eV, against 2.1 for predicting none. HSE06's thermodynamic levels in two silicate glasses failed against redox potentials in melts: under 80% of pairs were in order, and changes were worse than predicting none. A melt compensates each charge and these cells don't, and the errors follow the defect's charge, by about 1 eV for each unit.", "definitions": "A level is the Fermi level at which two relaxed charges are equal in energy, whatever barrier lies between them. A vertical level keeps the atoms of its first charge, and has no attraction between electron and hole. Each method's edges are its own highest filled and lowest empty levels of the same cell with nothing added. They can be tail states, and they and the film's own traps can lie on the miscoordinated atoms that a fast quench leaves. U is the level at which a charge gains an electron less that at which it loses one. It is given only at sites where every carrier is on or beside the defect, and the spin on the Cr changes in both steps with no bond between anions made or broken, so its mean needn't be the difference of the mean levels. A carrier counts as spread if under about half of it lies in a sphere of 15 atoms' volume. So small a cell can't hold a shallow, hydrogen-like state. A state with no unpaired electron is spin-restricted. Some vertical levels' final states were also tried with two unpaired electrons, of parallel or opposed spins, and the lowest that is on or beside the defect counts. Each method has its own state of each charge, which is the lowest that it found before any correction, except that one with a spread carrier has to be 0.7 eV lower to count, and one with a carrier trapped elsewhere 0.5 eV. Charges that weren't tried can be lower, as the film itself can trap further carriers. A bond is any contact within 0.45 Å of the covalent radii's sum that no third atom bridges at over 80°. But two cations, or two anions, that have two N or O neighbours in common count as bonded only if they share a filled orbital near the gap. Formation energies have the Fermi level at the method's own valence edge, and exchange atoms with bcc Cr and fcc Al. They leave out what the glass itself gained, where undoing the defect shows a gain. If the Cr held all the change, its formal valence would be the charge plus 3. An atom's spin or share is that in its Voronoi cell. Where a state lists contacts between the film's cations, two that have an N or O neighbour in common appear only if they share a filled orbital near the gap. A real bond can be missing from that list.", "charges_tried": ["+3", "+2", "+1", "0", "−1"], "site": "2 of 6", "place_angstrom": [5.43, 4.01, 4.84], "bonds_of_the_Al_that_was_there_in_r2scan": "O at 1.83, O at 1.88, O at 1.89, O at 1.95, O at 2.06, O at 2.07 Å", "the_host_cells_atoms_by_number_of_bonds_in_r2scan": {"Al": {"4": 13, "5": 8, "6": 7}, "Hf": {"6": 6, "7": 7, "8": 1}, "O": {"2": 2, "3": 49, "4": 19}}, "structure_before_relaxing_made_from_the_r2scan_host": {"lattice_angstrom": [[10.732, -0.236, -0.228], [-0.23, 10.615, 0.02], [-0.227, 0.023, 10.949]], "positions_angstrom": {"Al1": [4.7, 9.43, 9.65], "Al2": [2.92, 1.14, 8.83], "Al3": [5.49, 3.4, 0.52], "Al4": [5.31, 6.59, 3.25], "Al5": [2.24, 4.52, 8.93], "Al6": [5.73, 9.26, 7.14], "Al7": [6.22, 8.2, 0.74], "Al8": [2.58, 7.55, 4.81], "Al9": [5.25, 9.54, 4.17], "Al10": [9.05, 7.23, 0.06], "Al11": [7.95, 2.32, 3.15], "Al12": [4.5, 2.11, 3.25], "Al13": [7.86, 7.38, 3.32], "Al14": [5.04, 6.18, 6.59], "Al15": [5.91, 1.43, 9.15], "Al16": [9.43, 2.27, 7.7], "Al17": [-0.6, 1.37, 5.15], "Al18": [4.65, 0.27, 1.13], "Al19": [2.67, 4.89, 3.55], "Al20": [5.08, 3.78, 8.22], "Al21": [10.55, 3.86, 3.59], "Al22": [0.62, 2.43, 10.45], "Al23": [8.09, 4.91, 1.52], "Al24": [1.06, 1.83, 2.57], "Al25": [8.66, 4.99, 9.36], "Al26": [6.66, 6.83, 8.88], "Al27": [0.74, 5.28, 6.14], "Hf28": [8.53, -0.19, 9.1], "Hf29": [0.55, 10.45, 7.16], "Hf30": [2.9, 3.01, 6.3], "Hf31": [6.69, 1.67, 5.87], "Hf32": [3.79, 6.57, 0.07], "Hf33": [2.6, 7.97, 8.03], "Hf34": [10.46, 7.96, 4.89], "Hf35": [9.47, 9.7, 1.72], "Hf36": [1.23, 9.52, 10.48], "Hf37": [2.37, 10.08, 3.18], "Hf38": [0.43, 5.35, 0.76], "Hf39": [8.85, 2.06, 0.38], "Hf40": [9.8, 7.6, 8.19], "Hf41": [8.47, 5.2, 6.17], "O42": [7.37, 1.32, 10.04], "O43": [5.61, 3.12, 9.79], "O44": [8.56, 1.0, 2.12], "O45": [9.34, 3.96, -0.15], "O46": [6.26, 10.12, 8.63], "O47": [1.96, 6.53, 0.77], "O48": [9.52, 6.05, 1.44], "O49": [4.96, 7.33, 1.59], "O50": [9.13, 8.64, 3.42], "O51": [10.24, 9.81, 8.72], "O52": [1.07, 6.51, 4.94], "O53": [5.51, 7.72, 10.0], "O54": [2.69, 1.59, 3.19], "O55": [4.2, 3.96, 3.42], "O56": [10.38, 6.22, 6.79], "O57": [1.9, 4.11, 4.96], "O58": [4.45, 4.78, 0.48], "O59": [4.18, 9.16, 7.9], "O60": [0.35, -0.11, 5.1], "O61": [10.02, 4.21, 5.24], "O62": [8.95, 3.92, 7.9], "O63": [4.89, 0.15, 2.99], "O64": [1.16, 4.1, 10.24], "O65": [5.64, 5.45, 8.22], "O66": [8.44, 1.53, 4.71], "O67": [5.61, 9.82, 0.44], "O68": [3.46, 6.46, 3.61], "O69": [-0.24, 8.7, 0.62], "O70": [7.01, 5.95, 2.56], "O71": [1.09, 4.65, 2.64], "O72": [3.33, 3.12, 8.55], "O73": [2.4, 1.25, 7.08], "O74": [1.44, 8.68, 6.45], "O75": [8.18, 8.29, 9.41], "O76": [8.15, 6.2, 7.97], "O77": [7.16, 3.35, 1.19], "O78": [6.3, 2.51, 3.73], "O79": [7.91, 8.2, 1.21], "O80": [7.03, 3.76, 5.82], "O81": [9.57, 8.8, 6.56], "O82": [0.73, 0.12, 2.37], "O83": [0.29, 2.5, 1.15], "O84": [4.73, 2.02, 1.36], "O85": [9.45, 0.06, -0.01], "O86": [5.92, 10.25, 5.67], "O87": [3.42, 6.95, 6.39], "O88": [2.99, 6.09, 9.05], "O89": [5.65, 2.14, 7.56], "O90": [9.93, 6.18, 9.88], "O91": [-0.16, 1.77, 6.82], "O92": [1.49, 4.33, 7.38], "O93": [4.53, 2.18, 5.2], "O94": [6.24, 8.18, 3.67], "O95": [9.89, 1.83, 9.33], "O96": [4.4, 0.63, 9.7], "O97": [8.98, 3.76, 2.75], "O98": [2.82, 10.04, 1.22], "O99": [1.99, 10.06, 8.61], "O100": [8.11, 1.12, 7.39], "O101": [6.15, 7.59, 7.14], "O102": [7.46, 5.95, 10.43], "O103": [1.76, 1.18, 10.21], "O104": [3.13, 8.56, 10.18], "O105": [1.31, 8.53, 3.74], "O106": [0.9, 7.92, 9.18], "O107": [0.13, 2.37, 3.92], "O108": [3.63, 9.02, 4.52], "O109": [5.69, 5.81, 4.9], "O110": [8.69, 6.62, 4.74], "O111": [4.43, 4.34, 6.48], "Cr112": [5.43, 4.01, 4.84]}}, "gap_in_hse06_ev": 5.89, "gap_in_r2scan_ev": 4.81, "levels": [{"charges": "+3/+2", "above_valence_edge_in_hse06_ev": 1.24, "below_conduction_edge_in_hse06_ev": 4.64, "above_valence_edge_in_r2scan_ev": -0.4, "notes_on_hse06": ["Here a carrier lies mainly on the film's atoms beyond the defect's first neighbours at charge +3, in a trap that the film has anyway or that the defect made."]}, {"charges": "+2/+1", "above_valence_edge_in_hse06_ev": 0.81, "below_conduction_edge_in_hse06_ev": 5.08, "above_valence_edge_in_r2scan_ev": 0.33}, {"charges": "+1/0", "above_valence_edge_in_hse06_ev": 1.53, "below_conduction_edge_in_hse06_ev": 4.35, "above_valence_edge_in_r2scan_ev": 1.12}, {"charges": "0/−1", "above_valence_edge_in_hse06_ev": 3.76, "below_conduction_edge_in_hse06_ev": 2.12, "above_valence_edge_in_r2scan_ev": 3.22}, {"charges": "+3/+1", "above_valence_edge_in_hse06_ev": 1.03, "below_conduction_edge_in_hse06_ev": 4.86, "above_valence_edge_in_r2scan_ev": -0.03, "notes_on_hse06": ["Here a carrier lies mainly on the film's atoms beyond the defect's first neighbours at charge +3, in a trap that the film has anyway or that the defect made."]}], "vertical_levels": [{"from_charge": "+2", "to_charge": "+1", "above_valence_edge_in_hse06_ev": 2.29, "below_conduction_edge_in_hse06_ev": 3.6}, {"from_charge": "+1", "to_charge": "0", "above_valence_edge_in_hse06_ev": 2.8, "below_conduction_edge_in_hse06_ev": 3.09}, {"from_charge": "0", "to_charge": "+1", "above_valence_edge_in_hse06_ev": 0.31, "below_conduction_edge_in_hse06_ev": 5.57}, {"from_charge": "0", "to_charge": "−1", "above_valence_edge_in_hse06_ev": 5.91, "below_conduction_edge_in_hse06_ev": -0.03, "notes_on_hse06": ["Here it lies within the conduction band."]}, {"from_charge": "−1", "to_charge": "0", "above_valence_edge_in_hse06_ev": 1.68, "below_conduction_edge_in_hse06_ev": 4.21}], "u_by_charge_in_hse06_ev": {"+1": 0.72, "0": 2.23}, "states_in_hse06": [{"charge": "+3", "unpaired_electrons": 2, "carriers": "some trapped elsewhere in the film", "lowest_of_the_charges_tried_at_fermi_levels": "below 1.03 eV", "formation_energy_in_r2scan_ev": 1.11, "correction_included_in_hse06_ev": 1.14, "bonds_of_the_added_Cr": "O at 1.81, O at 1.92, O at 1.93, O at 1.94, O at 1.95, O at 2.00 Å", "new_bonds_between_anions": ["O99–O103 at 1.47 Å"], "atoms_with_most_spin": [{"atom": "Cr112", "spin": 1.99}], "trapped_pairs": [{"what": "two holes, in a new bond", "mainly_on": [{"atom": "O99", "from_the_added_atom_angstrom": 7.3, "bonds": "O at 1.47, Al at 1.97, Hf at 2.23 Å"}, {"atom": "O103", "from_the_added_atom_angstrom": 6.8, "bonds": "O at 1.47, Al at 1.79, Al at 1.80 Å"}]}], "other_minima": [{"uncorrected_energy_over_this_in_hse06_ev": 0.85, "unpaired_electrons": 2}, {"uncorrected_energy_over_this_in_hse06_ev": 1.3, "unpaired_electrons": 0, "carriers": "on or beside the defect"}], "unpaired_electrons_tried_in_either_method": [0, 2], "starts": {"HSE06": 3, "r²SCAN": 16}, "largest_force_ev_per_angstrom": 0.035, "relaxed_positions_of_atoms_that_moved_over_0.15_angstrom": {"Al2": [3.03, 1.34, 8.96], "Al17": [-0.48, 1.47, 5.12], "Al18": [4.65, 0.22, 1.28], "Al22": [0.52, 2.62, 10.48], "Hf31": [6.8, 1.62, 5.97], "Hf34": [10.48, 7.69, 4.81], "Hf36": [1.35, 8.94, 11.04], "Hf37": [2.27, 10.12, 3.43], "Hf40": [9.76, 7.72, 8.1], "O45": [9.55, 3.96, -0.25], "O47": [1.93, 6.88, 0.62], "O51": [9.93, 9.88, 8.3], "O52": [1.23, 6.36, 4.92], "O59": [4.02, 9.27, 7.92], "O60": [0.69, 0.12, 5.04], "O64": [1.24, 4.21, 10.33], "O69": [-0.34, 8.62, 0.72], "O73": [2.48, 1.07, 7.3], "O81": [9.71, 8.73, 6.3], "O90": [10.01, 6.29, 9.8], "O98": [2.84, 9.92, 1.43], "O99": [1.45, 10.81, 9.82], "O103": [1.94, 1.53, 10.37], "O106": [0.92, 8.39, 9.03]}}, {"charge": "+2", "unpaired_electrons": 1, "carriers": "on or beside the defect", "formation_energy_in_r2scan_ev": 0.71, "correction_included_in_hse06_ev": 0.64, "bonds_of_the_added_Cr": "O at 1.59, O at 1.77, O at 1.81, O at 1.83, O at 1.97 Å", "atoms_with_most_spin": [{"atom": "Cr112", "spin": 1.09}, {"atom": "O55", "spin": -0.12, "from_the_added_atom_angstrom": 1.6, "bonds": "Cr at 1.59, Al at 2.11 Å"}], "other_minima": [{"uncorrected_energy_over_this_in_hse06_ev": 0.17, "unpaired_electrons": 1}, {"uncorrected_energy_over_this_in_hse06_ev": 0.55, "unpaired_electrons": 3}, {"uncorrected_energy_over_this_in_hse06_ev": 1.11, "unpaired_electrons": 1, "carriers": "some trapped elsewhere in the film"}], "unpaired_electrons_tried_in_either_method": [1, 3], "starts": {"HSE06": 4, "r²SCAN": 16}, "largest_force_ev_per_angstrom": 0.031, "relaxed_positions_of_atoms_that_moved_over_0.15_angstrom": {"Al4": [5.27, 6.52, 3.02], "Al8": [2.64, 7.68, 5.05], "Al11": [7.99, 2.11, 3.2], "Al12": [4.65, 1.73, 3.29], "Al14": [5.11, 6.26, 6.87], "Al19": [2.17, 5.41, 3.76], "Al21": [10.35, 3.83, 3.55], "Al27": [0.59, 5.32, 6.22], "Hf31": [6.8, 1.51, 5.86], "O43": [5.51, 3.02, 9.84], "O52": [1.28, 6.37, 5.01], "O54": [2.79, 1.48, 3.27], "O55": [5.2, 4.47, 3.53], "O57": [2.26, 3.95, 4.69], "O58": [4.51, 4.8, 0.62], "O63": [4.79, -0.1, 2.89], "O65": [5.65, 5.41, 8.38], "O66": [8.58, 1.46, 4.77], "O68": [3.57, 6.47, 3.74], "O71": [0.81, 4.88, 2.75], "O78": [6.39, 1.74, 3.7], "O80": [7.15, 3.57, 5.5], "O83": [0.42, 2.6, 1.19], "O87": [3.56, 7.0, 6.49], "O93": [4.64, 2.42, 5.1], "O94": [6.18, 8.02, 3.73], "O97": [8.82, 3.66, 2.75], "O101": [6.18, 7.64, 7.35], "O109": [6.27, 5.74, 5.57], "Cr112": [5.55, 4.16, 5.05]}}, {"charge": "+1", "unpaired_electrons": 2, "carriers": "on or beside the defect", "lowest_of_the_charges_tried_at_fermi_levels": "above 1.03 eV and below 1.53 eV", "formation_energy_in_r2scan_ev": 1.05, "correction_included_in_hse06_ev": 0.22, "bonds_of_the_added_Cr": "O at 1.81, O at 1.92, O at 1.93, O at 1.95, O at 1.96, O at 1.97 Å", "atoms_with_most_spin": [{"atom": "Cr112", "spin": 1.99}], "other_minima": [{"uncorrected_energy_over_this_in_hse06_ev": 0.16, "unpaired_electrons": 2}], "unpaired_electrons_tried_in_either_method": [0, 2], "starts": {"HSE06": 2, "r²SCAN": 12}, "largest_force_ev_per_angstrom": 0.01}, {"charge": "0", "unpaired_electrons": 3, "carriers": "on or beside the defect", "lowest_of_the_charges_tried_at_fermi_levels": "above 1.53 eV and below 3.76 eV", "formation_energy_in_r2scan_ev": 2.16, "bonds_of_the_added_Cr": "O at 1.94, O at 1.98, O at 1.98, O at 1.98, O at 2.03, O at 2.07 Å", "atoms_with_most_spin": [{"atom": "Cr112", "spin": 2.78}], "unpaired_electrons_tried_in_either_method": [1, 3], "starts": {"HSE06": 1, "r²SCAN": 11}, "largest_force_ev_per_angstrom": 0.008}, {"charge": "−1", "unpaired_electrons": 4, "carriers": "on or beside the defect", "lowest_of_the_charges_tried_at_fermi_levels": "above 3.76 eV", "formation_energy_in_r2scan_ev": 5.38, "correction_included_in_hse06_ev": 0.05, "bonds_of_the_added_Cr": "O at 1.95, O at 2.01, O at 2.03, O at 2.04 Å", "atoms_with_most_spin": [{"atom": "Cr112", "spin": 3.65}], "other_minima": [{"uncorrected_energy_over_this_in_hse06_ev": 0.08, "unpaired_electrons": 4}], "unpaired_electrons_tried_in_either_method": [0, 2, 4], "starts": {"HSE06": 2, "r²SCAN": 10}, "largest_force_ev_per_angstrom": 0.042, "relaxed_positions_of_atoms_that_moved_over_0.15_angstrom": {"Hf31": [6.57, 1.75, 5.82], "O55": [4.17, 3.9, 3.22], "O78": [6.31, 2.33, 3.68], "O80": [7.2, 3.77, 5.77], "O93": [4.43, 1.98, 5.14], "O109": [5.68, 6.04, 4.94], "O111": [4.38, 4.38, 6.64], "Cr112": [5.84, 4.18, 4.36]}}]}